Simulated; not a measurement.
{"formula": "ErPd2In", "space_group": "Fm-3m", "property": "Bader charges", "method": {"name": "r²SCAN, with Bader's analysis of the density", "program": "our DFT code", "known_error": "In our tests on ten compounds of lanthanides with 4f in the core, our DFT code's charge on the lanthanide was 0.03 to 0.08 e higher than VASP's, and no other element's differed by more."}, "notes": ["A Bader charge is not an oxidation state: in a salt it's usually smaller, and in an alloy it also counts how the atoms share the space.", "Our own script averages the atoms' charges, and gives any maximum of the density on a bond between two like atoms of a non-metal or metalloid to those atoms.", "Electrons between the atoms, as in an electride, count as an atom's unless the density has a maximum there.", "The remaining notes are on the crystal's structure and ground state.", "Er is calculated as trivalent, with its 4f electrons held in the core, so their moment and levels are left out. Its PAW file is pslibrary's, regenerated with an added f projector that was set by agreement with VASP."], "caution": "The crystal's structure or ground state is in some doubt; see the notes after the results.", "values": {"mean_charges_e": {"Er": 1.65, "Pd": -0.95, "In": 0.25}, "mean_basin_volumes_Å3": {"Er": 14.5, "Pd": 20.9, "In": 18.7}}, "structure": {"cell": {"a": 6.697}, "sites": [["Er", "4a", 0, 0, 0], ["Pd", "8c", 0.25, 0.25, 0.25], ["In", "4b", 0.5, 0.5, 0.5]], "relaxed_in": "r²SCAN", "starting_structure": "a measured one from the Crystallography Open Database"}, "ground_state": {"method": "r²SCAN", "program": "our DFT code", "energy_above_hull_meV_per_atom": 0, "magnetic_order_without_4f_moments": "none"}, "notes_on_the_results": {"notes": ["The remaining notes are on the crystal's structure and ground state.", "Learned potentials relaxed some other structures of this formula and put them higher, and DFT didn't calculate them, so one may still be lower."]}, "run_times": {"this_property": ["Our DFT code, r²SCAN single point with Bader charges (4 atoms, 14×14×14 k-mesh): 13 s on 4 vCPUs (AMD EPYC)."]}}